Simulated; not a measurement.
{"formula": "Ag6Au3Sn", "space_group": "P2_1/m", "property": "relaxed structure and formation energy", "method": {"name": "r²SCAN", "program": "dft", "known_error": "On alloys and other crystals with few anions or none in our tests, it missed measured formation enthalpies by 0.05 eV per atom and volumes by 1.5% on average. Its competing phases and elements may have used any of our builds. Put on one zero, their energies agreed within 0.13 meV per atom in nine of ten, but about one magnetic run in fifty ended in another state."}, "notes": ["A learned potential took the relaxation's first steps, and DFT finished it. No distortion of lower symmetry was looked for, except any that an order of spins or orbitals brings, so the crystal may be unstable against one.", "The values with spin–orbit coupling rest on a further run, with no atom moved. All the others leave it out.", "The hull is built from a list of measured and predicted phases of these elements, in the same method. Most of those were relaxed by a learned potential and then loosely by DFT, which in a few left the potential's cell as it was.", "In our tests the cohesive energies of 22 transition metals missed by 0.4 eV per atom on average, and a compound carries its elements' errors in proportion.", "The states at the Fermi level are averaged over about 0.1 eV.", "A label such as Ag1 counts that element's sites, in the structure's order.", "The formation energy is relative to fcc Ag, fcc Au and grey Sn.", "Our list of phases has no other structure of this formula, so none was compared.", "r²SCAN puts grey tin, the reference for Sn, about 0.1 eV per atom too far below white tin, the metal (against the real difference in Mehl et al., arXiv:2010.07168). So a metal's formation energy can be about 0.1 eV too high for each Sn atom, as our fit to measured intermetallics also finds, with a wide scatter. That changes its energy above the hull only where elemental Sn is a competing phase."], "structure": {"cell": {"a": 9.282, "b": 4.172, "c": 9.305, "beta": 90.11}, "sites": [["Ag", "2e", 0.0029, 0.25, 0.259], ["Ag", "2e", 0.2013, 0.25, 0.6417], ["Ag", "2e", 0.404, 0.25, 0.0505], ["Ag", "2e", 0.5989, 0.25, 0.4524], ["Ag", "2e", 0.6924, 0.25, 0.1584], ["Ag", "2e", 0.7946, 0.25, 0.8464], ["Au", "2e", 0.3037, 0.25, 0.3501], ["Au", "2e", 0.5001, 0.25, 0.7483], ["Au", "2e", 0.8973, 0.25, 0.5494], ["Sn", "2e", 0.1115, 0.25, 0.9413]], "relaxed_in": "r²SCAN", "before_relaxation": {"source": "a calculated one from the Alexandria database", "space_group": "P2_1/m", "cell": {"a": 9.466, "b": 4.145, "c": 9.481, "beta": 90.35}, "sites": [["Ag", "2e", 0.002, 0.25, 0.259], ["Ag", "2e", 0.2022, 0.25, 0.6408], ["Ag", "2e", 0.4039, 0.25, 0.0502], ["Ag", "2e", 0.5985, 0.25, 0.4528], ["Ag", "2e", 0.6914, 0.25, 0.1593], ["Ag", "2e", 0.7963, 0.25, 0.8471], ["Au", "2e", 0.3027, 0.25, 0.3496], ["Au", "2e", 0.502, 0.25, 0.7476], ["Au", "2e", 0.8969, 0.25, 0.5502], ["Sn", "2e", 0.113, 0.25, 0.9384]]}}, "values": {"formation_energy_eV_per_atom": -0.024, "energy_above_hull_meV_per_atom": 50, "cohesive_energy_eV_per_atom": 3.1, "band_gap_eV": 0.0, "states_at_fermi_level_per_eV_per_atom": 0.28, "unenhanced_sommerfeld_coefficient_mJ_per_K2_per_mol_of_atoms": 0.66, "density_g_per_cm3": 12.51, "volume_Å3_per_atom": 18.02, "magnetic_order": "none", "formation_energy_with_spin_orbit_eV_per_atom": -0.02, "band_gap_with_spin_orbit_eV": 0.0, "states_at_fermi_level_with_spin_orbit_per_eV_per_atom": 0.28, "dimensions_of_bonding": 3, "is_polar": false, "nearest_neighbours_Å": {"Ag–Ag": 2.86, "Ag–Au": 2.88, "Ag–Sn": 2.9}, "neighbours": {"Ag1 and Ag6": "4 Au at 2.88 to 2.93 Å, 5 Ag at 2.95 to 3.06 Å and 3 Sn at 2.99 to 3.13 Å [cuboctahedron]", "Ag2": "5 Au at 2.88 to 2.95 Å, 1 Sn at 2.91 Å and 6 Ag (2 at 2.93, 2 at 2.96 and 2 at 2.97 Å) [cuboctahedron]", "Ag3": "7 Ag at 2.86 to 2.99 Å, 1 Sn at 2.90 Å and 4 Au (3 at 2.94 and 1 at 2.95 Å) [cuboctahedron]", "Ag4": "5 Ag (1 at 2.87, 2 at 2.92 and 2 at 2.93 Å) and 7 Au at 2.90 to 2.95 Å [cuboctahedron]", "Ag5": "8 Ag at 2.86 to 3.06 Å, 2 Au at 2.88 Å and 2 Sn at 2.92 Å [cuboctahedron]", "Au1 and Au3": "8 Ag at 2.88 to 2.95 Å and 4 Au at 2.92 to 2.97 Å [cuboctahedron]", "Au2": "10 Ag at 2.88 to 2.95 Å and 2 Au at 2.92 Å [cuboctahedron]", "Sn": "10 Ag at 2.90 to 3.13 Å and 2 Sn at 3.14 Å [cuboctahedron]"}, "lowest_mixture_of_other_formulas": [{"formula": "Ag3Au", "space_group": "Pm-3m", "share_of_atoms": 0.8, "formation_energy_eV_per_atom": -0.059, "structure_is_from": "the Materials Project"}, {"formula": "AuSn", "space_group": "P6_3/mmc", "share_of_atoms": 0.2, "formation_energy_eV_per_atom": -0.13, "structure_is_from": "the Materials Project"}], "energy_above_that_mixture_meV_per_atom": 50}, "notes_on_the_results": {"notes": ["No lower state came from starting with parallel spins.", "Its electrons could fill whole bands, but these overlap the next by at least 1.94 eV."]}, "run_times": {"relaxation_and_ground_state": ["The learned potential PET-MAD, first guess at the structure, which DFT may not use (20 atoms): 12 s on 4 vCPUs (AMD EPYC).", "r²SCAN single point (20 atoms, 24 k-points, spin-polarised): 37 s on 4 vCPUs (Intel Xeon).", "r²SCAN single point, 4 runs (20 atoms): from 11 s (90 k-points, light settings) to 39 s (252 k-points) on 16 vCPUs (Intel Xeon), summing to 1.8 min.", "r²SCAN relaxation, 2 runs (20 atoms): 31 s (108 k-points, 5 steps) and 83 s (252 k-points, 4 steps) on 16 vCPUs (Intel Xeon).", "r²SCAN single point with band energies (20 atoms, 126 k-points, bands at 192 k-points): 59 s on 16 vCPUs (Intel Xeon).", "r²SCAN single point with density of states (20 atoms, 72 k-points, 576-point k-mesh for the density of states): 40 s on 16 vCPUs (Intel Xeon).", "r²SCAN+SOC single point with density of states (20 atoms, 72 k-points, 576-point k-mesh for the density of states): 3.3 min on 16 vCPUs (Intel Xeon).", "Together these used 2.3 vCPU-hours."]}}